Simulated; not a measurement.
{"formula": "Pd2ScO4", "space_group": "I4_1/a", "property": "band gap", "method": {"name": "HSE06, without phonons or spin–orbit coupling", "program": "dft", "known_error": "In our tests HSE06 closed several narrow gaps, of up to 0.3 eV, and an optical one of 0.75 eV. A zero can also be false where the real crystal has a lower symmetry."}, "notes": ["The calculation keeps the crystal's symmetry, so it could miss a gap that needs orbitals or charges to order, or atoms to pair."], "structure": {"origin_choice": 2, "cell": {"a": 5.573, "c": 9.781}, "sites": [["Pd", "8c", 0, 0, 0], ["Sc", "4b", 0, 0.25, 0.625], ["O", "16f", 0.1678, 0.0732, 0.8225]], "relaxed_in": "r²SCAN", "starting_structure": "a guess, made by putting other elements into another crystal's structure, and relaxing or resizing it with learned potentials"}, "values": {"band_gap_eV": 0.0}, "ground_state": {"method": "r²SCAN", "program": "dft", "energy_above_hull_meV_per_atom": 33, "band_gap_eV": 0.0, "magnetic_order": "none"}, "run_times": {"this_property": ["HSE06 single point with band energies (14 atoms, 5×5×5 k-mesh, bands at 5 k-points): 1.7 min on 16 vCPUs (AMD EPYC).", "HSE06 single point (14 atoms, 5×5×5 k-mesh): 41 s on 16 vCPUs (AMD EPYC).", "Together these used 39 vCPU-minutes."]}}